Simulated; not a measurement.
{"material": "amorphous Zr₅₈Mo₃₄Ni₈", "family": "amorphous metals", "design": {"base": "Zr", "second": "Ni", "second_percent": 8, "third": "Mo", "third_percent": 34, "fourth": null, "fourth_percent": 0}, "nominal_atomic_percent": {"Mo": 34.0, "Ni": 8.0, "Zr": 58.0}, "method": "The learned potential PET-MAD-S 1.6 cooled 6 melts of about 100 atoms (starting temperature 2000 to 2200 K) at 15 to 17 K/ps, with its pressure corrected to DFT's, to 45% of their starting temperature, and then to 300 K in a few ps. r²SCAN then relaxed each glass's atoms and volume at 0 K. So fast a quench leaves more disorder than a real glass has, and the composition may really crystallise or unmix. VASP then calculated the cells in r²SCAN at one k-point, without spin. A cell counts as relaxed if no force is over 0.15 eV/Å. For the moduli, our DFT code relaxed the atoms of each cell further, to a tolerance of 0.01 eV/Å, in r²SCAN at one k-point, at VASP's volume and with spin treated as in VASP. In the cells that gave moduli, atoms moved by up to 0.26 Å, so some of the moduli are of a slightly different structure from the other values'. Our DFT code then relaxed the atoms again under each of six strains, at ±1%. A cell gives no moduli if an atom then moves by over 0.15 Å. The cells that stay elastic may be stiffer than the others. A standard error from two or three cells can be far too small. One k-point is coarse for a metal, so a finer mesh could move the moduli either way. The moduli are Voigt's averages, an upper bound. Neighbours are counted within the mean of their solid-angle shells, and their means are over the atoms. The mean bond length averages each kind of bond's median. The formation energy is from the elements' crystals and molecules, whose runs had their own cutoff and k-meshes, with no correction.", "check_against_measurements": {"summary": "Against measurements on amorphous metals, this method's mean error, and its root-mean-square error in a change, were: density 3% high and 9% (31 cases); Young's modulus 9% low and 17% (58 cases, and 2 with no value). Over amorphous materials of all sorts, they were 1% high and 2% for 50 bond lengths, and 1% high and 13% for 53 coordination numbers. No formation energy or thermal conductivity was compared. Magnetisations were compared almost only for alloys rich in Fe, Co and Ni. The spins start parallel, so a dilute alloy can keep a moment here and really be no ferromagnet, as Co₄₅Y₅₅ did, with 0.12 T. Moduli for which DFT relaxed the atoms under strain, as here, weren't compared with measurements. In those that were, a learned potential proposed how the atoms shift, which relaxes them less fully, and so gives stiffer values. So this record's method is probably further below measured moduli, on average, than that comparison shows.", "properties": {"density": {"bar": "missed, with an error in a change of 9%, against a bar of 5.5% and 80% for predicting no change", "least_change_taken_as_resolved": "10%"}, "Young's modulus": {"bar": "unchecked", "least_change_taken_as_resolved": "22%"}}}, "density_g_per_cm3": {"mean": 7.647, "standard_error": 0.005, "cells": 6}, "youngs_modulus_gpa": {"mean": 69.046, "standard_error": 1.923, "cells": 3}, "mean_coordination": {"mean": 12.637, "standard_error": 0.055, "cells": 6}, "mean_bond_length_angstrom": {"mean": 3.057, "standard_error": 0.003, "cells": 6}, "formation_energy_ev_per_atom": {"mean": 0.081, "standard_error": 0.003, "cells": 6}, "reuss_lower_bound_on_youngs_modulus_gpa": 64.674, "neighbours": {"Mo": {"Mo": {"number": 3.167, "median_distance_angstrom": 2.731}, "Ni": {"number": 0.51, "median_distance_angstrom": 2.807}, "Zr": {"number": 8.069, "median_distance_angstrom": 3.048}}, "Ni": {"Mo": {"number": 2.167, "median_distance_angstrom": 2.807}, "Ni": {"number": 0.542, "median_distance_angstrom": 2.601}, "Zr": {"number": 7.688, "median_distance_angstrom": 2.786}}, "Zr": {"Mo": {"number": 4.73, "median_distance_angstrom": 3.048}, "Ni": {"number": 1.06, "median_distance_angstrom": 2.786}, "Zr": {"number": 7.678, "median_distance_angstrom": 3.246}}}, "notes_on_the_results": {"remarks": ["Cell 2 gave no elastic constants. An atom moved by over 0.15 Å under a strain of 1%, which doesn't count as elastic.", "Cell 3 gave no elastic constants. An atom moved by over 0.15 Å under a strain of 1%, which doesn't count as elastic.", "Cell 5 gave no elastic constants. An atom moved by over 0.15 Å under a strain of 1%, which doesn't count as elastic."]}, "run_times": ["tight r²SCAN relaxation in our DFT code, 6 runs (100 atoms): 53 to 276 s each on 16 vCPUs (AMD EPYC, Intel Xeon).", "r²SCAN relaxations in our DFT code at a strain of each sign, 22 runs (100 atoms): 74 to 445 s each on 16 vCPUs (AMD EPYC, Intel Xeon)."]}